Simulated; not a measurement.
{"formula": "Pd2Si", "space_group": "P-62m", "property": "sound speeds, the Debye temperature, and rough estimates of the thermal conductivity", "method": {"name": "Christoffel's equation for sound, starting from the crystal as relaxed in MS2", "program": "VASP 6.6.1", "run_in": "MS2", "by_quantity": ["Debye temperature, longitudinal speed of sound, transverse speed of sound: MS2, from the elastic constants"], "in_general": "The elastic constants, from strained cells in the ground state's own method, give the speeds and the Debye temperature. Cahill's model gives the conductivity of a glass, and Slack's formula a rough one for the crystal, with no scattering calculated and the anharmonicity guessed from Poisson's ratio. In our test on 51 measured crystals, with r²SCAN's elastic constants, Slack's was typically off by a factor of 2.6, either way. The ground state's own program gives the stresses. Our own scripts fit the elastic constants to them, and apply the published formulas."}, "values": {"longitudinal_sound_speed_of_a_polycrystal_in_km/s": 5.46, "shear_sound_speed_of_a_polycrystal_in_km/s": 2.5, "Debye_mean_of_the_sound_speeds_in_km/s": 2.74, "highest_sound_speed_in_any_direction_in_km/s": 5.87, "lowest_sound_speed_in_any_direction_in_km/s": 1.78, "acoustic_impedance_of_a_polycrystal_in_MRayl": 52.4, "Debye_temperature_from_the_elastic_constants_in_K": 340, "least_lattice_thermal_conductivity_at_300_K_by_Cahill's_model_in_W/(m_K)": 0.89, "lattice_thermal_conductivity_at_300_K_by_Slack's_formula_in_W/(m_K)": null}, "structure": {"cell": {"a": 6.463, "c": 3.455}, "sites": [["Pd", "3f", 0.3944, 0, 0], ["Pd", "3g", 0.7355, 0, 0.5], ["Si", "1a", 0, 0, 0], ["Si", "2d", "1/3", "2/3", 0.5]], "relaxed_in": "MS2", "starting_structure": "a measured one from the Crystallography Open Database"}, "notes_on_the_results": {"notes": ["Sound, from the elastic constants by VASP's MS2: in a polycrystal 5.46 km/s lengthwise and 2.50 in shear, from a bulk modulus of 206 GPa, a shear modulus of 59.8 GPa and a density of 9.60 g/cm³. Its acoustic impedance is 52.4 MRayl.", "The three waves' speeds in km/s are 5.37, 3.42 and 2.22 along a; 4.77, 3.42 and 3.42 along c. Over all directions they range from 1.78 to 5.87.", "Debye temperature: 340 K, from a mean speed of 2.74 km/s, which is over the single crystal's directions and weights the slowest waves most.", "Cahill's model gives 0.89 W/(m K) at 300 K for the conductivity that its lattice would have as a glass, which is roughly the least that it could have.", "In MS2 it is a metal, whose electrons carry and scatter heat, so Slack's estimate is left out."]}, "run_times": {"this_calculation": ["The learned potential PET-OMat, finite-difference Hessian to precondition DFT's relaxation, 4 runs (9 atoms): 16 to 17 s each on 4 vCPUs (AMD EPYC), summing to 66 s.", "VASP, MS2 relaxation in a fixed cell for the elastic constants, 2 runs (9 atoms, 1,377 k-points): 6.1 min (2 steps) and 6.3 min (3 steps) on 16 vCPUs (AMD EPYC).", "VASP, MS2 relaxation in a fixed cell for the elastic constants, 2 runs (9 atoms, 1,377 k-points): 17 min (3 steps) and 22 min (5 steps) on 32 vCPUs.", "Together these used 24 vCPU-hours."]}}